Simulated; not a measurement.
{"formula": "Ca3PN", "space_group": "Pm-3m", "property": "lattice thermal conductivity", "of": {"temperature_K": 300}, "method": {"name": "harmonic phonons by finite displacements in r²SCAN", "program": "Our DFT code for the forces and phonopy 4.13 for the interpolation, with our own scripts for the force constants and sums", "known_error": "In our tests of r²SCAN, 11 of 136 crystals with a measured structure had an imaginary mode, and in 7 crystals whose lowest mode was at 20i to 73i cm⁻¹, VASP's lay within 9 cm⁻¹ of it."}, "notes": ["The remaining notes are on the crystal's structure and ground state.", "A real form can lie above another if it is made at high pressure or temperature. DFT can also misrank two forms, as r²SCAN puts rutile above anatase, and hcp Co above bcc.", "The gap in r²SCAN is typically 20 to 30% too narrow, by our tests."], "caution": "Some of these results are doubtful; see the notes after them.", "values": {"conductivity_W_per_m_K": null}, "structure": {"cell": {"a": 4.699}, "sites": [["Ca", "3c", 0, 0.5, 0.5], ["P", "1a", 0, 0, 0], ["N", "1b", 0.5, 0.5, 0.5]], "relaxed_in": "r²SCAN", "starting_structure": "a calculated one from the Materials Project"}, "ground_state": {"method": "r²SCAN", "program": "our DFT code", "energy_above_hull_meV_per_atom": 28, "magnetic_order": "none"}, "notes_on_the_results": {"notes": ["No conductivity was calculated, since the Boltzmann equation needs every phonon to be real.", "There are imaginary modes at 3 of the 6 wavevectors that were calculated. The lowest calculated mode is 77i cm⁻¹ at M. It has 100% of its kinetic energy on Ca. Ca moves furthest. So the crystal would distort at 0 K, unless zero-point motion prevents it. Heat can make such a structure stable, which harmonic phonons can't show.", "The remaining notes are on the crystal's structure and ground state.", "The crystal lies 28 meV per atom above another structure of this formula, one built by analogy with a form of Ca₃AsN, in space group Pnma."]}, "run_times": {"this_property": ["Our DFT code, r²SCAN single point, 10 runs: from 9 s (5 atoms, 256 k-points) to 41 s (10 atoms, 128 k-points) on 4 vCPUs (AMD EPYC), summing to 4.4 min.", "Our DFT code, r²SCAN single point, 6 runs (20 atoms, 64 k-points): 15 to 19 s each on 16 vCPUs (AMD EPYC), summing to 1.7 min.", "Our DFT code, r²SCAN DFPT permittivity and Born charges with their ground state (5 atoms, 256 k-points, further k-points of its own for the field's response): 21 s on 4 vCPUs (AMD EPYC).", "phonopy, phonon spectrum and thermal properties from given force constants (5 atoms): 2 s on 4 vCPUs (AMD EPYC).", "phonopy, phonon density of states from given force constants (5 atoms): 2 s on 4 vCPUs (AMD EPYC).", "Together these used 46 vCPU-minutes."]}}